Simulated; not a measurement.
{"formula": "Bi2S6O21", "space_group": "P-1", "property": "large polarons", "method": {"name": "r²SCAN, by Fröhlich's model and Feynman's solution of it, from the band masses, the Born charges and the vibrations at Γ", "program": "dft", "known_error": "In our tests on six simple semiconductors and halides, the electrons' coupling lay within 20% of the value that follows from measurements in five (listed by Devreese, arXiv:cond-mat/0004497) and was half of it in CuCl (whose measured phonon we took from memory), and holes, edges of d or f bands and compounds of Pb, Bi or Po weren't tested."}, "notes": ["Spin–orbit coupling is left out. Where an edge is made of the levels of Bi, other than s levels, it can change that carrier's mass severalfold, and the other values change with the mass.", "Masses are in electron masses, at the polar phonons' energy from each band edge, and α is the Fröhlich coupling. The model leaves out short-range forces, which can trap a carrier whatever its α.", "Here k is in the reciprocal vectors of the cell that is given.", "The remaining notes are on the crystal's structure and ground state.", "With spin–orbit coupling a gap in r²SCAN is usually too narrow, so it needn't be nearer the real one than the gap without."], "caution": "The crystal's structure or ground state is in some doubt; see the notes after the results.", "structure": {"cell": {"a": 6.623, "b": 10.239, "c": 11.66, "alpha": 90.78, "beta": 96.42, "gamma": 94.46}, "sites": [["Bi", "2i", 0.0821, 0.0927, 0.2639], ["Bi", "2i", 0.3326, 0.4138, 0.7196], ["S", "2i", 0.0812, 0.8112, 0.4512], ["S", "2i", 0.1413, 0.445, 0.2375], ["S", "2i", 0.172, 0.1672, 0.9297], ["S", "2i", 0.2023, 0.6686, 0.9063], ["S", "2i", 0.4268, 0.0694, 0.7733], ["S", "2i", 0.4586, 0.7022, 0.5398], ["O", "2i", 0.0028, 0.9106, 0.1304], ["O", "2i", 0.0054, 0.5087, 0.6904], ["O", "2i", 0.0236, 0.422, 0.1108], ["O", "2i", 0.0314, 0.8035, 0.569], ["O", "2i", 0.0747, 0.2476, 0.6344], ["O", "2i", 0.16, 0.9409, 0.42], ["O", "2i", 0.1761, 0.7761, 0.8259], ["O", "2i", 0.1834, 0.1666, 0.0529], ["O", "2i", 0.206, 0.2969, 0.8826], ["O", "2i", 0.2148, 0.3203, 0.2734], ["O", "2i", 0.2256, 0.703, 0.0254], ["O", "2i", 0.2433, 0.0081, 0.707], ["O", "2i", 0.2609, 0.7162, 0.442], ["O", "2i", 0.306, 0.5423, 0.2217], ["O", "2i", 0.3455, 0.5789, 0.8708], ["O", "2i", 0.3702, 0.0881, 0.9049], ["O", "2i", 0.3736, 0.6258, 0.6294], ["O", "2i", 0.4087, 0.0141, 0.2096], ["O", "2i", 0.4178, 0.3733, 0.5282], ["O", "2i", 0.4577, 0.1683, 0.426], ["O", "2i", 0.4846, 0.1992, 0.7338]], "relaxed_in": "r²SCAN", "starting_structure": "a calculated one from the Materials Project"}, "values": {"electron_frohlich_coupling": 9.44, "electron_polaron_binding_meV": null, "electron_polaron_mass_m_e": null, "hole_frohlich_coupling": null, "hole_polaron_binding_meV": null, "hole_polaron_mass_m_e": null, "mean_longitudinal_polar_phonon_meV": 41}, "ground_state": {"method": "r²SCAN", "program": "dft", "energy_above_hull_meV_per_atom": 0, "magnetic_order": "none"}, "notes_on_the_results": {"notes": ["ε∞ is 2.96 and ε₀ is 13.4, and 1/ε∞ − 1/ε₀, as a mean over directions, is 0.262. The longitudinal polar modes that screen most lie between 16 and 164 meV. One mean stands for them only roughly.", "Electrons, at Γ: the conductivity mass is 2.4, and α uses ⟨√m⟩² = 3.2. Summed over the polar modes, α is 9.44, and with a mean phonon of 41 meV the length √(ħ/2mω) is 5.4 Å. The polaron is bound by 505 meV, and its mass is 350. With the band's anisotropy, the coupling adds to the polaron's mass, to first order, as α = 12.91 would in a round band. By direction and band, the masses run from about 0.98 to 16 or more, so one mass stands for them only roughly. The polaron's binding and mass count as no value, since so strongly coupled a carrier may well trap itself and hop, which a large polaron's model doesn't describe.", "Holes, at the zone-boundary point k = (0.5, 0, −0.5): the conductivity mass is 37, and α uses ⟨√m⟩² = 21. Summed over the polar modes, α is 24.52, and with a mean phonon of 41 meV the length √(ħ/2mω) is 2.1 Å. The polaron is bound by 2710 meV, and its mass is 280000. By direction and band, the masses run from about 9.2 to 74 or more, so one mass stands for them only roughly. The polaron's binding and mass are unsure, since so strongly coupled a carrier may well trap itself and hop, which a large polaron's model doesn't describe. The conductivity mass and the polaron's mass are unsure, since they depend on how the band is interpolated and averaged between the calculated directions. None of these numbers for the holes counts as a value, since in some directions their band turns back short of the energy at which its mass is fitted, so that the fitted masses jump from one direction to the next, and since in r²SCAN another valley at a point near k = (0.27, 0.12, 0.1), or a flat stretch of the band, lies within 0.05 eV of their edge, and the model leaves that out.", "Each band within 0.12 eV of an edge is calculated out to 0.4 Å⁻¹ from it, and interpolated smoothly between the calculated directions. The conductivity mass is from the carriers' mean squared speed in those bands, by Boltzmann's weights. Their kT is set to two fifths of the phonons' energy, so that a parabolic band's current would be carried at that energy.", "For the coupling and the range of masses, a band is taken as a parabola in each direction, which understates α and the polaron's mass where it flattens further out. Where it doesn't reach the phonons' energy, the parabola is fitted where it comes nearest to that, and is rough. In the coupling, a split-off band counts by its Boltzmann factor at 300 K, or is left out if it's over 0.04 eV away and flat in some direction. A polaron's mass is the conductivity mass times the factor that Feynman's whole solution gives for the ellipsoid that best fits its band.", "The remaining notes are on the crystal's structure and ground state.", "The ground state's band edges weren't searched for again with spin–orbit coupling, so its gap with that may be too wide.", "Without spin–orbit coupling, a wide gap in r²SCAN of an oxide of Bi is typically within about 10% of the measured edge of absorption."]}, "run_times": {"this_property": ["r²SCAN DFPT Γ-point phonons, permittivity and Born charges with their ground state (58 atoms, 16 k-points, further k-points of its own for the field's response): 5.3 min on 16 vCPUs (AMD EPYC).", "r²SCAN single point with band energies, 4 runs (58 atoms, 16 k-points): from 19 s (bands at 15 k-points) to 2.0 min (bands at 189 k-points) on 16 vCPUs (AMD EPYC), summing to 4.1 min.", "Together these used 2.5 vCPU-hours."]}}